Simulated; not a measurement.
{"formula": "Cu2HgGeS4", "space_group": "I-42m", "property": "doping limits", "method": {"name": "r²SCAN supercells of the charged native defects, at one k-point, corrected for their size, and set against HSE06's band edges", "program": "VASP 6.6.1, with our DFT code for the band edges and the permittivity, and pydefect 0.10.1 for the correction", "known_error": "Where two crystals' limits differed by 0.75 eV or more, the one with the lower value had reached the higher measured carrier density in 26 of 26 p-type pairs, mostly against three oxides, and 36 of 47 n-type ones, and in wide gaps the limits can be too hopeful by 0.7 eV or more."}, "notes": ["The limits are from vacancies of Cu, Hg, Ge and S; interstitial Cu, Hg, Ge and S; the antisites S on Cu, S on Hg, S on Ge, Cu on S, Hg on S, Hg on Cu, Ge on Cu, Ge on Hg, Cu on Hg, Cu on Ge, Hg on Ge and Ge on S. Net charges are in brackets, with any spin. With its electrons paired, each is taken at its usual charges, or, if it has none, at growing charges of both signs, up to one that is too great for it, and beyond 4 only as far as its ions' full charges lead. Unpaired electrons are tried where one of those states has a level for them. A listed state needn't be the defect's stable one anywhere in the gap, and at a high charge may include carriers that the host traps beside it. The supercell has 48 atoms, and its images lie 10.2 Å apart. There, at one mean-value k-point, away from Γ, VASP relaxed 69 defect structures with PBEsol, and then, with r²SCAN, each defect's best at each charge that it held. A relaxation stops, often at its first step in the second functional, once it is predicted to gain under 4 meV more in the first or 8 meV in the second, and that gain is counted. One that runs out of steps may have up to 50 meV left. The size correction (after Kumagai and Oba) uses a static permittivity of 12.3 to 15.0 by axis, from our DFT code's perturbation theory with r²SCAN. That functional gives this crystal a direct gap of only 0.31 eV, so the permittivity is a rough one, from a coarse k-mesh that avoids the points of high symmetry.", "A limit is the Fermi level at which the first of these native defects costs nothing, and says nothing of whether a dopant dissolves or is shallow.", "The remaining notes are on the crystal's structure and ground state.", "The ground state's two gaps alone don't show whether spin–orbit coupling has inverted the bands.", "r²SCAN puts Cu's and Ag's filled d levels too high, so such a compound's gap is typically 0.6 to 1.1 eV too narrow, and can close."], "structure": {"cell": {"a": 5.507, "c": 10.492}, "sites": [["Cu", "4d", 0, 0.5, 0.25], ["Hg", "2a", 0, 0, 0], ["Ge", "2b", 0, 0, 0.5], ["S", "8i", 0.2251, 0.2251, 0.365]], "relaxed_in": "r²SCAN", "starting_structure": "a measured one from the Crystallography Open Database"}, "values": {"host_band_gap_eV": 1.08, "p_type_limit_above_valence_band_eV": 0.18, "n_type_limit_below_conduction_band_eV": 0.24, "growth_for_these_limits": "the best for each doping"}, "ground_state": {"method": "r²SCAN", "program": "our DFT code", "energy_above_hull_meV_per_atom": 0, "magnetic_order": "none"}, "notes_on_the_results": {"notes": ["Aligned by the mean electrostatic potential, HSE06's valence-band top lies 0.62 eV below r²SCAN's, and its conduction-band bottom 0.14 eV above r²SCAN's, whose gap is 0.33 eV with the supercell's settings. These values leave out spin–orbit coupling, which narrows the ground state's gap by 0.03 eV. The chemical potentials are bounded by the crystal's competing phases, calculated in our DFT code with r²SCAN at 0 K. Any lower form of its own formula is ignored.", "p-type limit: 0.18 eV, counted from the valence-band top into the gap. With the Fermi level there, Hg on Cu (+) costs nothing. By HSE06's edges that is too near the edge to tell whether p-type doping is hindered. This is in the growth that favours p-type doping most, with chemical potentials, counted from the elements at 0 K, of −0.44 eV for Cu, −0.02 eV for Hg, −0.29 eV for Ge and −0.46 eV for S, in equilibrium with solid GeS₂ from the Materials Project, solid HgS from the Materials Project and solid Cu₅Ge₂S₇ (structure by analogy). The limit depends on how stable solid Cu₅Ge₂S₇ really is, for which only a predicted structure was used.", "In that growth, with the Fermi level at the valence-band top, the formation energies, in the order in which the donors would pin it, are −0.18 eV for Hg on Cu (+), 0.19 eV for Ge on Hg (2+), 0.40 eV for Ge on Cu (3+), 0.72 eV for Ge on Cu (2+, spin 1/2), 0.50 eV for Ge on Hg (+, spin 1/2), 2.57 eV for interstitial Ge (4+), 1.55 eV for Hg on S (2+), 1.67 eV for interstitial Hg (2+), 0.87 eV for interstitial Cu (+), 1.78 eV for interstitial Ge (2+), 1.05 eV for Ge on Cu (+), 1.48 eV for Hg on S (+, spin 1/2), 2.37 eV for S on Cu (+), 2.45 eV for interstitial Hg (+, spin 1/2), 2.61 eV for interstitial Ge (+, spin 1/2) and 2.93 eV for Cu on S (+). Where a defect costs more at a greater charge, by these energies it never takes that charge with the Fermi level in the gap. Hg on Cu (+) has 4 S at 2.55 Å, where Cu had 4 S at 2.30 Å.", "n-type limit: 0.24 eV, counted from the conduction-band bottom into the gap. With the Fermi level there, the Cu vacancy (−) costs nothing. By HSE06's edges that is too near the edge to tell whether n-type doping is hindered. This is in the growth that favours n-type doping most, with chemical potentials, counted from the elements at 0 K, of −0.42 eV for Cu, 0.00 eV for Hg, −0.27 eV for Ge and −0.48 eV for S, in equilibrium with elemental Hg, solid HgS from the Materials Project and solid Cu₅Ge₂S₇ (structure by analogy). The limit depends on how stable solid Cu₅Ge₂S₇ really is, for which only a predicted structure was used.", "In that growth, with the Fermi level at the conduction-band bottom, the formation energies, in the order in which the acceptors would pin it, are −0.24 eV for the Cu vacancy (−), −0.24 eV for Cu on Hg (−), 0.06 eV for the Hg vacancy (2−), 0.85 eV for Cu on Ge (2−, spin 1/2), 1.40 eV for Cu on Ge (3−), 0.96 eV for Hg on Ge (2−), 1.09 eV for the S vacancy (2−), 3.05 eV for the Ge vacancy (4−), 2.42 eV for the Ge vacancy (3−, spin 1/2), 3.36 eV for Cu on S (3−), 2.33 eV for Ge on S (2−), 2.34 eV for Hg on S (2−), 2.66 eV for Cu on S (2−, spin 1/2), 1.51 eV for the S vacancy (−, spin 1/2), 1.61 eV for Hg on Ge (−, spin 1/2), 3.41 eV for interstitial S (2−), 1.72 eV for Ge on S (−, spin 1/2), 2.03 eV for Hg on S (−, spin 1/2), 2.23 eV for Cu on S (−) and 3.23 eV for interstitial S (−, spin 1/2). Where a defect costs more at a greater charge, by these energies it never takes that charge with the Fermi level in the gap. Around the Cu vacancy (−), its 4 nearest S (at first 2.30 Å away) move about 0.05 Å inwards.", "The S vacancy (2+), the S vacancy (+), interstitial Ge (3+), S on Cu (3+), S on Cu (2+), S on Hg (4+), S on Hg (2+), S on Hg (3+), S on Hg (+), S on Ge (2+), S on Ge (+), Cu on S (3+), Cu on S (2+), Hg on S (4+), Hg on S (3+) and the Hg vacancy (−) are left out, since each doesn't hold that charge here, and takes electrons from the valence band or from distant atoms. Hg on S (4−) and Hg on S (3−) are left out, since each doesn't hold that charge here, and gives electrons to the conduction band or to distant atoms. Whether a defect holds a charge was tested only in PBEsol or r²SCAN, so a state that is left out might be held with the Fermi level between r²SCAN's band edge and HSE06's. The p-type limit lies beyond r²SCAN's own band edge, so such a state could pin the Fermi level sooner. A hole or an electron in a wide orbital that is made of a band's own states is taken to move with that band's edge from r²SCAN to HSE06. The formation energies above include that change, which is 1.23 eV for Cu on S (+), 1.23 eV for Hg on S (2+), 0.62 eV for Hg on S (+, spin 1/2), 0.62 eV for the S vacancy (−, spin 1/2) and 0.62 eV for Hg on Ge (−, spin 1/2)."]}, "run_times": {"this_property": ["Our DFT code, HSE06 single point with band energies (8 atoms, 5×5×5 k-mesh, bands at 2 k-points): 45 s on 16 vCPUs (AMD EPYC).", "Our DFT code, r²SCAN single point with band energies (8 atoms, 147 k-points, bands at 4 k-points): 6 s on 4 vCPUs (AMD EPYC).", "Our DFT code, r²SCAN DFPT permittivity and Born charges with their ground state (8 atoms, 75 k-points): 5.3 min on 4 vCPUs (AMD EPYC).", "Our DFT code, r²SCAN DFPT Γ-point phonons with their ground state (8 atoms, 75 k-points): 6.4 min on 16 vCPUs (AMD EPYC).", "pydefect, finite-size charge corrections, 105 runs: 2 to 3 s each on 4 vCPUs (Intel Xeon), summing to 3.6 min.", "Its runs, timed or not, include those on the perfect crystal, and any on an element, but not those behind its hull of competing phases."]}}